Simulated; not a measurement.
{"formula": "Al2O3", "space_group": "C2/m", "property": "point defect", "of": {"defect": "S on O's site", "site": ["O", "4i", 0.1606, 0, 0.6089]}, "method": {"name": "HSE06 supercell at one k-point, with the atoms relaxed from where r²SCAN left them after a search in PBEsol, and corrected for its size, with r²SCAN's changes of energy in a larger supercell of 190 atoms", "program": "VASP 6.6.1, with our DFT code for the band gap and the permittivities, and pydefect 0.10.1 for the correction", "known_error": "This sort of defect wasn't checked systematically, but donors' levels deeper than 0.1 eV were 0.3 eV from measured ones on average, and anion vacancies' 0.5 eV; those tests had no larger supercell and no relaxation in the hybrid."}, "notes": ["No charge more positive than +4 was calculated, though it may reach one, so a level may be missing. An electron that might trap itself beside it wasn't sought. Only the nearest neighbours are listed, so longer bonds may be left out. An element's sites are numbered in the order in which the structure lists them.", "The remaining notes are on the crystal's structure and ground state.", "A real form can lie above another if it is made at high pressure or temperature. DFT can also misrank two forms, as r²SCAN puts rutile above anatase, and hcp Co above bcc.", "The gap in r²SCAN is typically 20 to 30% too narrow, by our tests."], "caution": "Some of these results are doubtful; see the notes after them.", "values": {"host_band_gap_eV": 6.58, "stable_charges": [4, 2, 0], "further_charges_may_be_stable": true, "transition_levels": [{"charges": "+4/+2", "above_valence_band_eV": 0.71, "below_conduction_band_eV": 5.87}, {"charges": "+2/0", "above_valence_band_eV": 1.29, "below_conduction_band_eV": 5.29}]}, "structure": {"cell": {"a": 11.809, "b": 2.91, "c": 5.62, "beta": 104.05}, "sites": [["Al", "4i", 0.0904, 0, 0.2957], ["Al", "4i", 0.342, 0, 0.1828], ["O", "4i", 0.1606, 0, 0.6089], ["O", "4i", 0.1735, 0, 0.067], ["O", "4i", 0.4952, 0, 0.7573]], "relaxed_in": "r²SCAN", "starting_structure": "a measured one from the Crystallography Open Database"}, "ground_state": {"method": "r²SCAN", "program": "our DFT code", "energy_above_hull_meV_per_atom": 21, "magnetic_order": "none"}, "notes_on_the_results": {"notes": ["Charges from +4 to −2 were calculated, in a supercell of 100 atoms whose images lie 10.2 Å apart. There, at one mean-value k-point, away from Γ, VASP relaxed 109 defect structures with PBEsol, and then, with r²SCAN, the best at each charge that the defect held. A relaxation stops, often at its first step in the second functional, once it is predicted to gain under 4 meV more in the first or 8 meV in the second, and that gain is counted. One that runs out of steps may have up to 50 meV left. The size correction (after Kumagai and Oba) uses a static permittivity of 8.0 to 8.5 by axis. Each of three sites of O had its own search through the charges. The numbers here are for the site O1, on which the defect costs least in r²SCAN, to within 0.1 eV, in mid-gap.", "VASP then relaxed the perfect cell and five of the defect's structures in HSE06, on the same lattice. The perfect cell's atoms hardly moved. The valence-band top is the perfect cell's highest level, moved by r²SCAN's step from its k-point to the true top. The gap of 6.58 eV is HSE06's by our DFT code on r²SCAN's structure, plus the 0.02 eV by which relaxing widened it at the cell's k-point.", "With r²SCAN, VASP also relaxed the states that are stable or nearly so in a larger supercell, of 190 atoms whose images lie 12.9 Å apart, and corrected them likewise. That changed their energies by +0.43 eV at +4, +0.25 eV at +3, +0.14 eV at +2, 0.00 eV at +1 and −0.06 eV at 0. HSE06 wasn't run in that cell, and its energies at those charges are given the same changes. A still larger cell might move a level by up to as much again, either way.", "As the Fermi level rises through the gap, the defect's charge goes from +4 to +2, then 0. (+4/+2) lies 0.71 eV above the valence-band top and 5.87 eV below the conduction-band bottom. It takes more than one electron at once (negative U), and there the charge +3 lies 0.34 eV higher. (+2/0) lies 1.29 eV above the valence-band top and 5.29 eV below the conduction-band bottom. It takes more than one electron at once (negative U), and there the charge +1 lies 0.15 eV higher. No negative state was found to be stable in the gap.", "Counting from the valence-band top, the study from r²SCAN's energies, in HSE06's gap of 6.56 eV on r²SCAN's structure, has (+4/+2) at 0.66 eV; (+2/+1) at 1.15 eV; (+1/0) at 1.36 eV.", "At a charge of 0, it has 3 Al at 2.15 to 2.24 Å, where O had 3 Al at 1.75 to 1.87 Å, and lies 0.5 Å off the site. At a charge of +2, it has 1 O at 1.68 Å, where O had 3 Al at 1.75 to 1.87 Å (of which 3 Al are now 2.24 to 2.62 Å away), and lies 0.7 Å off the site, and one O atom has moved 0.7 Å towards the defect's site. At a charge of +4, it has 2 O at 1.62 Å, where O had 3 Al at 1.75 to 1.87 Å (of which 3 Al are now 2.40 to 2.92 Å away), and lies 0.8 Å off the site, and one Al atom has moved 1.4 Å away from the defect's site.", "The defect's own relaxation in HSE06 gained 0.03 eV at +4, 0.04 eV at +3, 0.03 eV at +2, 0.01 eV at +1 and 0.01 eV at 0.", "The following capture's numbers are only for information, and aren't settled, since one of its two states isn't counted as stable. At a charge of +2 the defect can capture an electron from the conduction-band bottom, which frees 5.15 eV. The atoms then move, by 4.5 amu^½ Å in mass-weighted distance, and give 3.24 eV to phonons, so the emission peaks at 1.90 eV. Of that relaxation, 0.37 eV is the correction for the cell's size, mostly for the ions' polarisation beyond it. The motion and its forces are only those within the cell. By the forces that set off that motion, the phonons' mean energy is 62 meV, and so the Huang–Rhys factor is 53. That makes the band 1.05 eV wide at half its height in the cold, and 1.15 eV at 300 K. The two states' parabolas cross 0.28 eV up, which is the classical barrier to capture without light. Any error in HSE06's gap passes into these energies. This capture is at the level (+2/+1), 1.43 eV above the valence-band top and 5.15 eV below the conduction-band bottom. That isn't among the levels above, since the state at a charge of +1 misses being stable by 0.15 eV where it comes nearest. In that state, with one unpaired electron and 60% of the atoms' spin on one S, it has 3 Al at 2.21 to 2.29 Å, where O had 3 Al at 1.75 to 1.87 Å, and lies 0.4 Å off the site.", "The levels on the other sites are only for information, and are from r²SCAN's energies in the first supercell, counted from HSE06's valence-band top. On O2 it costs 0.88 eV more in mid-gap, and has (+4/+1) at 1.15 eV; (+1/0) at 1.46 eV. On O3 it costs 1.42 eV more in mid-gap, and has (+2/+1) at 1.25 eV; (+1/0) at 2.19 eV.", "In the study in r²SCAN, the last hole at a charge of +4 is bound hardly more deeply, if at all, than one that traps itself in the perfect crystal, which gains 0.68 eV with its self-interaction avoided. So it may belong or pass to the host, and that charge may not be stable. HSE06 often makes so wide a gap too narrow, by a few tenths of an eV or, in the widest, by over 2 eV, so levels may lie further from one edge or both than is given, and one just inside the true gap may be missed.", "The remaining notes are on the crystal's structure and ground state.", "The crystal lies 21 meV per atom above another structure of this formula, a measured one (COD 2300448) in space group R-3c."]}, "run_times": {"this_property": ["Our DFT code, r²SCAN single point (10 atoms, 96 k-points): 4 s on 4 vCPUs (AMD EPYC 9R45).", "Our DFT code, HSE06 single point with band energies (10 atoms, 80 k-points, bands at 3 k-points): 26 s on 16 vCPUs (AMD EPYC).", "Our DFT code, r²SCAN single point with band energies (10 atoms, 200 k-points, bands at 4 k-points): 7 s on 4 vCPUs (AMD EPYC).", "Our DFT code, r²SCAN DFPT Γ-point phonons, permittivity and Born charges with their ground state (10 atoms, 96 k-points, further k-points of its own for the field's response): 26 s on 4 vCPUs (Intel Xeon 6975P-C).", "pydefect, finite-size charge corrections, 120 runs: 2 to 3 s each on 4 vCPUs, summing to 4.2 min.", "Its runs, timed or not, include those on the perfect crystal, and the semilocal search for the defect's structures."]}}